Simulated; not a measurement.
{"property": "XPS core-level shifts at a defect", "host": "wurtzite GaN", "formula": "GaN", "space_group": "P6_3mc", "defect": "F on a site of N next to Mg on a site of Ga", "symbol": "F_N–Mg_Ga(+1)", "charge": 1, "series": ["Core-level shifts of F in wurtzite GaN", "Core-level shifts of Mg in wurtzite GaN", "Core-level shifts of the host's atoms around a guest on a site of N next to Mg on a site of Ga in wurtzite GaN"], "method": "Every value is calculated by DFT, and not measured, in the plane-wave PAW program VASP 6.6.1. The cell has 156 sites, on a lattice from r²SCAN in our DFT code, with one mean-value k-point, a cutoff of 410 eV, a finer grid for the density than usual and the PAW files F, Ga_d_GW, Mg_GW and N. The start is the lowest state of this charge in an earlier search of many sites, shapes and spins, in r²SCAN and HSE06. Its relaxation is in the meta-GGA r²SCAN, as a closed shell. That state's bonds, charges and core levels are used to choose at most three atoms, within 5.5 Å of the defect. On that structure, r²SCAN, the screened hybrid HSE06 and the GGA PBEsol give each one's binding energy as the difference of two total energies (ΔSCF), without and with a whole core hole. Its electron leaves the cell, the valence electrons relax, and the atoms and the other core electrons are held. The hole has no spin, and there is no spin–orbit coupling. Such an energy holds a constant of the PAW file, so only its shift is given, from a reference in the same supercell. Our own code aligns each cell with the perfect one by its far atoms' core levels, and takes out the potential of a charged defect's images, as Kumagai and Oba's point charges (Phys. Rev. B 89, 195205) in the crystal's calculated static permittivity. Bader charges are from critic2, with the smooth valence density summed in the whole density's basins, so they can differ from all-electron ones. The warm-ups start from neutral atoms' density, which in a charged cell draws a harmless warning from VASP's mixer (BRMIX).", "definitions": "A positive shift is to a higher binding energy. It's that between two peaks of one sample, with one Fermi level, in the limit of few defects. A defect that moves the Fermi level also moves all the peaks together, which isn't counted. A charged defect's own potential is counted, with no screening by free carriers or by a nearby defect of the other sign. The initial-state part is from the Kohn–Sham core level in the ground state, and the screening part is the rest, which is negative where the electrons screen the hole better than at the reference. The final state is the one that an SCF with a closed shell reached, and there are no satellites, widths or intensities. Few atoms lie beside a dilute defect, so a shift doesn't show that its peak could be seen. A small v is a vacancy.", "lab_check": "This method missed its lab check, whose mark was a mean miss of 25%. On 36 shifts of a host's atom with one or two known bonds changed, r²SCAN's mean miss was 0.63 eV, or 56% of the measured shifts' mean size (59% in HSE06 and 52% in PBEsol). Of the 34 that were measured at 0.3 eV or more, it gave 33 the right sign and 1 almost no shift, but it gave the smaller shift of Si–H in silicon the wrong sign. All are lines of O, C, Si, Ge or As, so no metal's line was checked, and none was measured at a lone defect in a bulk crystal. They are of the same bond at a surface, at an interface or in a film, where its strain, screening and charge differ. Our shift was too large in 13 of the 14 where our defect was charged (mostly O–H), and too small in 15 of the 22 where it was neutral. On 6 shifts between two forms of a guest, mostly in heavily doped or implanted samples, r²SCAN's mean miss was 2.55 eV (89%), with every sign right. Most of that miss is from two shifts in SiO₂ between forms of opposite charge, which it made about 2.5 times too large.", "known_error": "In our tests in r²SCAN, a cell about twice as large moved 35 shifts at 16 charged defects by a mean 0.02 eV (1.5% of their mean size) and at most 0.08, and 12 shifts at 6 neutral ones by a mean 0.04 eV (6%) and at most 0.15, at a deep defect in silicon. A cutoff of 600 eV with harder PAW files for the light elements moved 20 shifts by a mean 0.01 eV (0.7%). Like atoms' core levels in the perfect cells differ by up to 0.04 eV, and mostly by under 0.01, so a shift of under 0.1 eV means little. Searching 61 defects again, with three times the random moves, found a lower state at 7 of their 183 stable charges (4%).", "notes": ["In our test on one pair of gas molecules, the frozen core of this PAW file for Mg made the Mg 2p shift 13% larger than all-electron ΔSCF's in PySCF."], "lines": [{"line": "F 1s", "atom": "F1", "which": "the defect's own F", "neighbours_in_r²SCAN": "1 Mg at 2.05 Å and 3 Ga at 2.19 to 2.28 Å", "Bader_charge_in_r²SCAN_e": -0.85, "against": "the line of F_N(+2) in the same crystal", "shift_eV": {"r²SCAN": -0.1, "HSE06": -0.13, "PBEsol": -0.12}, "agreement_between_methods": "The three methods don't settle the sign, as at least one is within 0.1 eV of zero. They span 0.03 eV, or 26% of their mean size.", "parts_in_r²SCAN_eV": {"initial_state": -0.37, "screening": 0.27}, "alignment_and_images_included_in_r²SCAN_eV": -0.36, "reference_sites_in_r²SCAN": [{"neighbours": "4 Ga at 2.19 to 2.28 Å", "Bader_charge_e": -0.83}]}, {"line": "Mg 2p", "atom": "Mg2", "which": "the defect's own Mg", "neighbours_in_r²SCAN": "3 N at 1.99 to 2.01 Å and 1 F at 2.05 Å", "Bader_charge_in_r²SCAN_e": 1.63, "against": "the line of Mg_Ga(-1) in the same crystal", "shift_eV": {"r²SCAN": 1.59, "HSE06": 1.65, "PBEsol": 1.54}, "agreement_between_methods": "The three methods agree on the sign. They span 0.11 eV, or 7% of their mean size.", "parts_in_r²SCAN_eV": {"initial_state": 1.46, "screening": 0.13}, "alignment_and_images_included_in_r²SCAN_eV": 0.65, "reference_sites_in_r²SCAN": [{"neighbours": "4 N at 2.03 to 2.04 Å", "Bader_charge_e": 1.62}]}, {"line": "N 1s", "atom": "N3", "which": "the N whose bonds the defect changes most, or one of several such, which is on or near a site of its own, 2.0 Å from the nearest part of the defect", "neighbours_in_r²SCAN": "3 Ga at 1.91 to 1.92 Å and 1 Mg at 1.99 Å", "Bader_charge_in_r²SCAN_e": -1.73, "against": "the line of N in the perfect crystal", "shift_eV": {"r²SCAN": -0.29, "HSE06": -0.3, "PBEsol": -0.29}, "agreement_between_methods": "The three methods agree on the sign. They span 0.01 eV, or 3% of their mean size.", "parts_in_r²SCAN_eV": {"initial_state": -0.42, "screening": 0.13}, "alignment_and_images_included_in_r²SCAN_eV": 0.28, "reference_sites_in_r²SCAN": [{"neighbours": "4 Ga at 1.95 Å", "Bader_charge_e": -1.61}]}], "structure_in_r²SCAN": {"shape": "One F lies on a 4-fold site of N, with 1 Mg at 2.05 Å and 3 Ga at 2.19 to 2.28 Å. One Mg lies on a 4-fold site of Ga, with 3 N at 1.99 to 2.01 Å and 1 F at 2.05 Å. Those two atoms are 2.05 Å apart.", "largest_force_eV_per_Å": 0.03, "triplet_above_the_closed_shell_at_this_structure_and_k_point_eV": 3.04, "nearest_and_most_shifted_atoms": {"columns": "atom, x, y and z (Å from the defect's middle), Bader charge (e), and initial-state shift (eV; F 1s, Ga 2p, Mg 2p and N 1s) from its own site in the perfect crystal, or for one of the defect's own atoms from its reference", "rows": ["F1 0.842 -0.486 -0.317 -0.85 -0.37", "Mg2 -0.842 0.487 0.317 +1.63 +1.46", "N3 -2.430 -0.516 -0.356 -1.73 -0.42", "N4 -0.766 2.365 -0.354 -1.73 -0.42", "N5 -0.770 0.442 2.322 -1.73 -0.37", "Ga6 0.808 -2.551 0.401 +1.61 +1.25", "Ga7 2.618 0.578 0.404 +1.61 +1.26", "Ga8 0.803 -0.463 -2.596 +1.61 +1.25", "Ga9 -3.963 0.437 0.306 +1.61 +0.08", "Ga10 -2.359 3.217 0.307 +1.61 +0.09", "Ga11 -0.781 2.274 2.908 +1.62 +0.09", "Ga12 -2.363 -0.461 2.909 +1.62 +0.09", "N13 2.412 -3.223 -0.332 -1.60 +0.66", "N14 4.001 -0.475 -0.330 -1.60 +0.67", "N15 0.812 -2.307 2.276 -1.60 +0.63", "N16 2.406 0.449 2.279 -1.60 +0.63", "N17 0.809 -2.321 -2.918 -1.61 +0.67", "N18 2.415 0.461 -2.918 -1.61 +0.67", "N19 2.397 2.300 -0.331 -1.60 +0.63"]}, "references": {"F_N(+2)": "One F lies on a 4-fold site of N, with 4 Ga at 2.19 to 2.28 Å.", "Mg_Ga(-1)": "One Mg lies on a 4-fold site of Ga, with 4 N at 2.03 to 2.04 Å."}, "primitive_cell_Å": ["3.1839 0.0000 0.0000", "-1.5920 2.7574 0.0000", "0.0000 0.0000 5.1846"], "supercell_matrix": [[3, -1, 1], [-2, -3, 2], [1, -2, -2]], "nearest_image_Å": 12.6}, "run_times": ["r²SCAN relaxation in VASP, with core levels and a triplet's single point, 3 runs (156 atoms): 1,129 to 2,154 s each on 16 vCPUs (AMD EPYC).", "r²SCAN relaxation of the perfect cell in VASP, with core levels (156 atoms): 701 s on 16 vCPUs (AMD EPYC).", "r²SCAN single point in VASP, and its Bader charges in critic2, 4 runs (156 atoms): 605 to 791 s each on 16 vCPUs (AMD EPYC).", "r²SCAN single points without a core hole and with each, in VASP, from a semilocal warm-up, 4 runs (156 atoms): 970 to 3,164 s each on 16 vCPUs (AMD EPYC).", "HSE06 single point without a core hole, in VASP, from a semilocal warm-up, 4 runs (156 atoms): 2,170 to 3,532 s each on 16 vCPUs (AMD EPYC).", "HSE06 single point with a core hole, in VASP, from a semilocal warm-up, 6 runs (156 atoms): 1,786 to 3,754 s each on 16 vCPUs (AMD EPYC, Intel Xeon).", "PBEsol single points without a core hole and with each, in VASP, from a semilocal warm-up, 4 runs (156 atoms): 486 to 1,923 s each on 16 vCPUs (AMD EPYC).", "PBEsol single point without a core hole, in VASP, from a semilocal warm-up (156 atoms): 181 s on 16 vCPUs (Intel Xeon)."]}